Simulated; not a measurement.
{"formula": "Ba2Sr(PO4)2", "space_group": "R-3m", "property": "Seebeck coefficient against doping and temperature", "of": {"carriers": "electrons"}, "method": {"name": "Boltzmann equation at a constant relaxation time, on HSE06's bands with spin–orbit coupling, as our own script fitted them to its levels and r²SCAN's", "program": "The DFT code and BoltzTraP2 26.3.1", "known_error": "In our only tests with gaps over 1 eV in r²SCAN, on three oxides and TiCoSb, whose gaps reach 2.2 eV, it fell short of all 14 measured coefficients, typically by a third."}, "notes": ["BoltzTraP2 interpolated the bands from 88 k-points that symmetry leaves distinct, and misses further points near the edges by about 1 meV.", "Each mass is that of one parabolic band with as many electrons and the same conductivity or Seebeck coefficient.", "The values without an axis are for grains of all orientations side by side.", "While one sign of carrier conducts, the coefficient depends on how the relaxation time changes with energy, and not on its length. The second set of values has scattering in proportion to the density of states, which in doped crystals missed measurements by more, nearly always falling short, and sometimes had the wrong sign.", "Doping only moves the Fermi level in the static crystal's bands, which is crude at 10²¹ per cm³. Phonon drag and polarons are left out, and whether the crystal can be so doped or so heated isn't calculated.", "The remaining notes are on the crystal's structure and ground state.", "The gap in r²SCAN is typically 20 to 30% too narrow, by our tests."], "caution": "Some of these results are doubtful; see the notes after them.", "values": {"net_doping_per_cm3": [1e+18, 1e+19, 1e+20, 1e+21], "seebeck_coefficient_microvolt_per_K": {"300 K": [-620, -421, -226, -65], "600 K": [-696, -498, -302, -125], "900 K": [-749, -551, -354, -170]}, "seebeck_coefficient_with_scattering_by_density_of_states_microvolt_per_K": {"300 K": [-592, -395, -205, -33], "600 K": [-662, -464, -266, -78], "900 K": [-702, -504, -306, -115]}, "seebeck_coefficient_by_axis_microvolt_per_K": {"a": {"300 K": [-616, -418, -224, -67], "600 K": [-698, -500, -304, -131], "900 K": [-758, -560, -363, -182]}, "c": {"300 K": [-624, -426, -229, -63], "600 K": [-694, -495, -298, -114], "900 K": [-734, -536, -338, -147]}}, "conductivity_over_relaxation_time_1e18_per_ohm_m_s": {"300 K": [0.024, 0.24, 2.4, 21], "600 K": [0.022, 0.22, 2.2, 20], "900 K": [0.02, 0.2, 1.9, 18]}, "conductivity_over_relaxation_time_by_axis_1e18_per_ohm_m_s": {"a": {"300 K": [0.023, 0.23, 2.2, 19], "600 K": [0.02, 0.2, 2.0, 18], "900 K": [0.019, 0.19, 1.8, 17]}, "c": {"300 K": [0.028, 0.28, 2.8, 24], "600 K": [0.025, 0.25, 2.5, 22], "900 K": [0.022, 0.22, 2.2, 19]}}, "fermi_level_above_the_conduction_band_bottom_eV": {"300 K": [-0.13, -0.07, 0.0, 0.13], "600 K": [-0.31, -0.19, -0.06, 0.11], "900 K": [-0.5, -0.32, -0.14, 0.08]}, "conductivity_mass_in_electron_masses": {"300 K": [1.2, 1.2, 1.2, 1.4], "600 K": [1.3, 1.3, 1.3, 1.4], "900 K": [1.4, 1.4, 1.4, 1.6]}, "seebeck_mass_in_electron_masses": {"300 K": [2.7, 2.6, 2.6, 2.2], "600 K": [2.4, 2.4, 2.4, 2.4], "900 K": [2.4, 2.4, 2.4, 2.4]}, "highest_power_factor_over_relaxation_time_1e10_W_per_m_K2_s": {"300 K": 13, "600 K": 31, "900 K": 52}, "doping_at_that_power_factor_per_cm3": {"300 K": 2e+20, "600 K": 7e+20, "900 K": 1e+21}, "seebeck_coefficient_at_that_power_factor_microvolt_per_K": {"300 K": -166, "600 K": -147, "900 K": -170}, "gap_of_these_bands_eV": 7.16}, "structure": {"cell": {"a": 5.547, "c": 20.773}, "sites": [["Ba", "6c", 0, 0, 0.2072], ["Sr", "3a", 0, 0, 0], ["P", "6c", 0, 0, 0.4035], ["O", "6c", 0, 0, 0.33], ["O", "18h", 0.1521, 0.8479, 0.5712]], "relaxed_in": "r²SCAN", "starting_structure": "a calculated one from the Materials Project"}, "ground_state": {"method": "r²SCAN", "program": "dft", "energy_above_hull_meV_per_atom": 9, "magnetic_order": "none"}, "notes_on_the_results": {"notes": ["The bands are r²SCAN's, corrected by a fit to HSE06's own levels at 43 k-points. Near the edges the fit misses a point that is left out of it by about 2 meV, on average.", "The bands have a gap of 7.16 eV, against a gap of 6.11 eV in r²SCAN with spin–orbit coupling.", "Within 0.3 eV of their bottom, the conduction bands have minima at a point near k = (0.18, 0, 1.5) (6 valleys), at the zone-boundary point k = (0, 0, 1.5) (one valley, 0.15 eV higher) and at Γ (one valley, 0.24 eV higher). Here k is in the reciprocal axes of the conventional cell. Valleys with a barrier of under 15 meV between them count as one.", "The highest power factor is sought among the dopings of 10¹⁷ to 10²¹ per cm³ that give the coefficient the carriers' own sign, and leave the Fermi level within 0.5 eV of the gap. At 900 K it is still rising at one of those limits."]}, "run_times": {"this_property": ["r²SCAN+SOC single point with band energies, 4 runs (13 atoms, 4×4×4 k-mesh): from 6 s (bands at 5 k-points) to 23 s (bands at 72 k-points) on 16 vCPUs (AMD EPYC), summing to 45 s.", "Gaussian-process model of a hybrid's correction to the bands, 3 runs: 1 to 2 s each on 4 vCPUs (AMD EPYC), summing to 5 s.", "HSE06+SOC single point with band energies, 2 runs (13 atoms, 25 k-points, light settings): 98 s (bands at 21 k-points) and 1.8 min (bands at 17 k-points) on 16 vCPUs (AMD EPYC).", "BoltzTraP2, band interpolation and Boltzmann transport (13 atoms, 13 bands, 88 irreducible k-points): 6 s on 4 vCPUs (AMD EPYC).", "BoltzTraP2, band interpolation and search for valleys (13 atoms, 13 bands, 88 irreducible k-points): 3 s on 4 vCPUs (AMD EPYC).", "Together these used 68 vCPU-minutes."]}}